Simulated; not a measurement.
{"formula": "Ba2Si3O8", "space_group": "P2_1", "property": "vacancy", "of": {"defect": "Ba vacancy", "site": ["Ba", "2a", 0.083, 0.9547, 0.6112], "charge": 0}, "method": {"name": "r²SCAN supercell, relaxed in a fixed cell", "program": "dft", "known_error": "In 25 pure metals the vacancy's energy was 0.3 eV from the measured one on average and up to 1.1 eV off, and five vacancies other than O's in compounds with a gap were 0.2 to 1.1 eV too low; no alloy or metallic compound was checked, and of magnetic compounds only two oxides, whose O vacancies were 0.3 and 0.9 eV too high."}, "notes": ["Those differ slightly, which adds to the error of any difference between the runs, and can by itself fail a check.", "It is in a supercell of 104 atoms that repeats every 9.4 Å.", "In the compound the chemical potential of Ba is at most its element's, and wherever it is lower, the vacancy costs less by as much.", "Only the neutral defect was calculated, though in a crystal with a gap a charged one may cost less.", "An element's sites are numbered in the order in which the structure lists them.", "The remaining notes are on the crystal's structure and ground state.", "The gap in r²SCAN is typically 20 to 30% too narrow, by our tests."], "caution": "Some of these results are doubtful; see the notes after them.", "structure": {"cell": {"a": 12.47, "b": 4.693, "c": 13.992, "beta": 93.49}, "sites": [["Ba", "2a", 0.0819, 0, 0.1107], ["Ba", "2a", 0.083, 0.9547, 0.6112], ["Ba", "2a", 0.356, 0.4678, 0.5308], ["Ba", "2a", 0.3568, 0.4554, 0.0329], ["Si", "2a", 0.1498, 0.0221, 0.3886], ["Si", "2a", 0.1506, 0.9311, 0.8884], ["Si", "2a", 0.2236, 0.4323, 0.7752], ["Si", "2a", 0.224, 0.5289, 0.2758], ["Si", "2a", 0.4715, 0.5256, 0.812], ["Si", "2a", 0.475, 0.5268, 0.3123], ["O", "2a", 0.0293, 0.9531, 0.4153], ["O", "2a", 0.0309, 0.0097, 0.9152], ["O", "2a", 0.1409, 0.6031, 0.8424], ["O", "2a", 0.1469, 0.356, 0.3475], ["O", "2a", 0.184, 0.8576, 0.2898], ["O", "2a", 0.1898, 0.1003, 0.7923], ["O", "2a", 0.213, 0.4494, 0.1659], ["O", "2a", 0.2135, 0.499, 0.6644], ["O", "2a", 0.2352, 0.9539, 0.9787], ["O", "2a", 0.2347, 0.9815, 0.4778], ["O", "2a", 0.3428, 0.49, 0.8272], ["O", "2a", 0.3457, 0.4971, 0.3253], ["O", "2a", 0.4649, 0.9468, 0.5886], ["O", "2a", 0.4657, 0.9443, 0.0901], ["O", "2a", 0.4962, 0.8587, 0.7855], ["O", "2a", 0.4986, 0.3592, 0.7136]], "relaxed_in": "r²SCAN", "starting_structure": "a calculated one from the Materials Project"}, "values": {"formation_energy_with_its_atom_put_in_its_element_eV": 11.05, "the_same_with_no_atom_moved_eV": 11.7, "element_as": "bcc Ba (space group Im-3m)", "change_of_net_moment_muB": 2.0}, "ground_state": {"method": "r²SCAN", "program": "dft", "energy_above_hull_meV_per_atom": 0, "magnetic_order": "none"}, "notes_on_the_results": {"notes": ["Of the sites that DFT relaxed, the cheapest is Ba2.", "Relaxing moves the nearest atoms: 8 O by 0.04 to 0.25 Å outwards.", "The crystal's gap in r²SCAN is 5.20 eV, and the vacancy leaves 2.0 empty states in it, about 0.3 eV above the valence band. Its filled levels lie up to about 0.1 eV above the valence band.", "Many real oxides, nitrides and halides trap a hole on one or two anions beside a cation's vacancy, and a functional without exact exchange tends to spread it. So such a vacancy's empty levels may lie much deeper in the gap, and nothing here shows that it is a shallow acceptor.", "A learned potential (PET-OMat) gave DFT its first guesses. It also pushed the atoms around this vacancy to look for other minima, and the lowest that it reached in that way led DFT to the same energy as another starting structure. 12 further starting structures for DFT, on three of the sites, had a new bond between two of the vacancy's anions. Those gave no clearly lower form. Also relaxed: Ba1 from its first guess, 0.06 eV higher (its largest move is O's 0.25 Å); Ba1 from a starting structure with bonded anions, 0.11 eV higher (its largest move is O's 1.80 Å, its shortest new contact is O–O at 1.49 Å and its highest filled level lies about 0.4 eV above the valence band); Ba1 from a pushed guess, 0.26 eV higher (its largest move is O's 1.41 Å and its shortest new contact is Ba–O at 2.84 Å); Ba4 from its first guess, 0.29 eV higher; Ba3, 0.36 eV higher; Ba1 from a starting structure with bonded anions, 1.36 eV higher; Ba2 from a starting structure with bonded anions, 1.38 eV higher; Ba4 from a starting structure with bonded anions, 1.82 eV higher; Ba4 from a starting structure with bonded anions, 1.99 eV higher."]}, "run_times": {"this_property": ["The learned potential PET-OMat, relaxations of a supercell with a vacancy (103 atoms, 4 defect positions): 27 min on 16 vCPUs (AMD EPYC).", "r²SCAN relaxation in a fixed cell, 48 runs (4 k-points): from 42 s (103 atoms, 7 steps) to 3.4 min (103 atoms, spin-polarised, 15 steps) on 16 vCPUs (AMD EPYC), summing to 89 min.", "r²SCAN single point, 90 runs: from 16 s (52 atoms, 24 k-points) to 3.1 min (103 atoms, 12 k-points, spin-polarised) on 16 vCPUs (AMD EPYC), summing to 92 min.", "r²SCAN single point (52 atoms, 8 k-points): 27 s on 4 vCPUs (AMD EPYC).", "r²SCAN single point, 16 runs (103 atoms, 4 k-points, spin-polarised): 2.9 to 4.6 min each on 16 vCPUs (AMD EPYC), summing to 55 min.", "Together these used 70 vCPU-hours.", "Its runs, timed or not, include those on the perfect crystal, but not any shared ones behind its element's energy."]}}